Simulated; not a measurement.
{"formula": "AuNp(PO4)2", "space_group": "P-1", "property": "relaxed structure and formation energy", "method": {"name": "r²SCAN+U (U = 1 eV on Np)", "program": "dft", "known_error": "On 18 oxides and halides of Np and Pu in our tests, each left out of the fit of its elements' energies, it missed measured formation enthalpies by 0.04 eV per atom on average, but, partly against estimated enthalpies, it put some halides 0.05 to 0.27 too low."}, "notes": ["DFT took every step of the relaxation. No distortion of lower symmetry was looked for, except any that an order of spins or orbitals brings, so the crystal may be unstable against one.", "The values with spin–orbit coupling rest on a further run, with no atom moved and the spins started along c. All the others leave it out.", "The hull is built from a list of measured and predicted phases of these elements, in the same method. Most of those were relaxed by a learned potential and then loosely by DFT, which in a few left the potential's cell as it was.", "The energies of the metals with a U, and of O₂, F₂ and Cl₂, each have a shift that is fitted to measured formation enthalpies.", "A label such as O1 counts that element's sites, in the structure's order.", "The formation energy is relative to fcc Au, Np's fitted energy, black P (measured enthalpies usually start from red P or else from white P, which lies higher) and O₂'s fitted energy.", "Our list of phases has no other structure of this formula, so none was compared.", "The moments on neptunium are the spins alone, without the orbital moment, which opposes the spin and is usually as large or larger. The real moments on neptunium, and their order, may be quite different, or they may vanish.", "Neptunium has no stable isotope, so this crystal is radioactive.", "Its two gaps alone don't show whether spin–orbit coupling has inverted the bands.", "The formation energy isn't corrected for spin–orbit coupling.", "In our tests on NpO₂ and PuO₂, the gap in r²SCAN+U was 0.9 to 1.4 eV too narrow (against the measured gaps in McCleskey et al., J. Appl. Phys. 113, 013515, 2013).", "With spin–orbit coupling a gap in r²SCAN+U is usually too narrow, unless the bands are inverted, so it needn't be nearer the real one than the gap without.", "r²SCAN+U can choose the wrong magnetic order, or give one to a crystal that really has none."], "caution": "Some of these results are doubtful; see the notes after them.", "structure": {"cell": {"a": 5.298, "b": 5.5, "c": 8.443, "alpha": 76.37, "beta": 76.74, "gamma": 62.24}, "sites": [["Au", "1a", 0, 0, 0], ["Np", "1b", 0, 0, 0.5], ["P", "2i", 0.2979, 0.299, 0.7081], ["O", "2i", 0.1757, 0.2589, 0.8864], ["O", "2i", 0.1815, 0.2052, 0.5927], ["O", "2i", 0.2302, 0.6079, 0.6491], ["O", "2i", 0.3686, 0.8706, 0.3158]], "relaxed_in": "r²SCAN+U (U = 1 eV on Np)", "before_relaxation": {"source": "a calculated one from the Alexandria database", "space_group": "C2/m", "cell": {"a": 9.504, "b": 5.613, "c": 8.931, "beta": 106.45}, "sites": [["Au", "2a", 0, 0, 0], ["Np", "2c", 0, 0, 0.5], ["P", "4i", 0.2873, 0, 0.2952], ["O", "4i", 0.1737, 0, 0.3926], ["O", "4i", 0.2152, 0, 0.1204], ["O", "8j", 0.1131, 0.2765, 0.6563]]}}, "values": {"formation_energy_eV_per_atom": -2.332, "energy_above_hull_meV_per_atom": 102, "band_gap_eV": 0.58, "gap_is_direct": false, "least_direct_gap_eV": 0.6, "density_g_per_cm3": 4.95, "volume_Å3_per_atom": 17.46, "magnetic_order": "ferromagnetic", "kind_of_order_is_decided_in_this_method": false, "net_moment_μB_per_formula_unit": 2.0, "band_gap_with_spin_orbit_eV": 0.34, "dimensions_of_bonding": 3, "is_polar": false, "nearest_neighbours_Å": {"P–O": 1.5, "Au–O": 2.0, "Np–O": 2.14}, "neighbours": {"Au": "2 O at 2.00 Å (180° apart)", "Np": "6 O (4 at 2.14 and 2 at 2.17 Å) [NpO₆ octahedron, angles 86 to 94°]", "P": "4 O at 1.50 to 1.56 Å", "O1": "1 P at 1.50 Å and 1 Au at 2.00 Å (P–O–Au 128°)", "O2, O3 and O4": "1 P at 1.54 to 1.56 Å and 1 Np at 2.14 to 2.17 Å"}, "lowest_mixture_of_other_formulas": [{"formula": "NpP2O7", "space_group": "P2_1/c", "share_of_atoms": 0.833, "formation_energy_eV_per_atom": -2.881, "structure_is_by_analogy": true}, {"formula": "Au2O3", "space_group": "Fdd2", "share_of_atoms": 0.139, "formation_energy_eV_per_atom": -0.233, "structure_is_from": "the Materials Project"}, {"formula": "Au", "share_of_atoms": 0.028}], "energy_above_that_mixture_meV_per_atom": 102}, "notes_on_the_results": {"notes": ["The lowest orders that were compared lie within 1 meV per magnetic atom of each other, so in this method the crystal would order only below about 10 K, if at all, unless other pairs of spins couple more strongly.", "The crystal's relaxation began in space group C2/m with 12 atoms in the primitive cell, and didn't keep that symmetry.", "Through its 6 O, Np shares corners with 6 P. Through its 4 O, P shares corners with 3 Np. That count leaves out Au.", "The magnetic order is undecided, since the lowest states are too close to rank with confidence.", "Occupations of the f shells' natural orbitals, out of 1 for each spin, with U = 1 eV on Np: Np, majority 1.00, 0.99, 0.34, 0.21, 0.15, 0.12, 0.09 and minority 0.17, 0.14, 0.13, 0.09, 0.08, 0.05, 0.00. These 5f orbitals are found without spin–orbit coupling, which would mix them, so the real states are combinations of them.", "The electrons with a U may settle in several states, and this is the lowest that a search found in this cell. The orbitals with a U have less symmetry than the starting structure, and the atoms were free to follow. An order of f orbitals can distort a crystal far more here than it really does.", "The band gap is indirect, from the zone-boundary point k = (0.5, 0.5, 0) to the zone-boundary point k = (0, 0.5, 0). Both edges of the gap belong to the majority spin. The least direct gap within one spin lies at Γ. Here k is in the reciprocal axes of the conventional cell."]}, "run_times": {"relaxation_and_ground_state": ["The learned potential PET-OMat, first guess at the structure, which DFT may not use (12 atoms): 9 s on 4 vCPUs (AMD EPYC).", "r²SCAN+U single point, 14 runs (12 atoms): from 18 s (24 k-points, spin-polarised, light settings) to 1.8 min (60 k-points, spin-polarised) on 4 vCPUs (Intel Xeon), summing to 15 min.", "r²SCAN+U single point, 34 runs (spin-polarised): from 18 s (12 atoms, 96 k-points, light settings) to 4.0 min (24 atoms, 112 k-points) on 16 vCPUs, summing to 32 min.", "r²SCAN+U search for the lowest filling of the orbitals, 6 runs (12 atoms, spin-polarised, light settings): from 21 s (12 k-points) to 1.9 min (15 k-points) on 4 vCPUs (Intel Xeon), summing to 5.6 min.", "r²SCAN+U relaxation, 7 runs (12 atoms, spin-polarised): from 49 s (60 k-points, 2 steps) to 13 min (81 k-points, 35 steps) on 16 vCPUs, summing to 25 min.", "r²SCAN+U single point with band energies, 3 runs (12 atoms, spin-polarised): from 38 s (75 k-points, bands at 19 k-points) to 86 s (224 k-points, bands at 68 k-points) on 16 vCPUs (Intel Xeon), summing to 3.3 min.", "r²SCAN+U+SOC single point with band energies, 2 runs (12 atoms, 75 k-points): 2.8 min (bands at 19 k-points) and 7.8 min (with a search for the band edges over many further k-points) on 16 vCPUs (Intel Xeon).", "Together these used 20 vCPU-hours."]}}